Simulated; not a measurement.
{"formula": "Ca6Bi3As", "space_group": "P2_1/c", "property": "spin–orbit splittings at the band edges", "method": {"name": "r²SCAN with spin–orbit coupling", "program": "dft", "known_error": "In our tests on 11 semiconductors with no atom heavier than tellurium, r²SCAN's split-off energies were typically 5% under the measured ones (in Carrier and Wei, arXiv:cond-mat/0403409), while its gaps are usually too narrow, and its spin splittings have had only one test against measurement (Sakano et al., arXiv:1205.3005)."}, "notes": ["The bands, and so the gap, were made self-consistent with spin–orbit coupling, with no atom moved.", "The crystal has an inversion, which with time reversal keeps every level twofold, so no band's spins are split.", "The remaining notes are on the crystal's structure and ground state.", "The ground state's two gaps alone don't show whether spin–orbit coupling has inverted the bands.", "Without spin–orbit coupling, the gap in r²SCAN+rVV10 of a compound of Pb, Bi or Po can be far wider than the real one, as it is in PbTe and Bi₂Te₃.", "With spin–orbit coupling a gap in r²SCAN+rVV10 is usually too narrow, unless the bands are inverted, so it needn't be nearer the real one than the gap without."], "caution": "Some of these results are doubtful; see the notes after them.", "values": {"r²SCAN_gap_without_the_coupling_eV": 1.01, "r²SCAN_gap_with_the_coupling_eV": 0.76, "valence_top_at": "Γ", "conduction_bottom_at": "Γ", "valence_spin_splitting_meV": 0, "valence_spin_splitting_coefficient_α_eV_Å": 0, "conduction_spin_splitting_meV": 0, "conduction_spin_splitting_coefficient_α_eV_Å": 0}, "structure": {"cell": {"a": 7.702, "b": 8.219, "c": 13.266, "beta": 124.88}, "sites": [["Ca", "4e", 0.1333, 0.1802, 0.4385], ["Ca", "4e", 0.2488, 0.7022, 0.4267], ["Ca", "4e", 0.4003, 0.07, 0.2593], ["Bi", "2a", 0, 0, 0], ["Bi", "4e", 0.2228, 0.0755, 0.7468], ["As", "2d", 0.5, 0, 0.5]], "relaxed_in": "r²SCAN+rVV10", "starting_structure": "a calculated one from the Alexandria database"}, "ground_state": {"method": "r²SCAN+rVV10", "program": "dft", "energy_above_hull_meV_per_atom": 63, "magnetic_order": "none"}, "notes_on_the_results": {"notes": ["In so narrow a gap the coupling may have inverted the bands, which this calculation doesn't check.", "Without the coupling, neither edge is a threefold level that lies clear of the other bands, so no split-off energy is given."]}, "run_times": {"this_property": ["r²SCAN single point (20 atoms, 18 k-points): 21 s on 4 vCPUs (AMD EPYC).", "r²SCAN single point (20 atoms, 60 k-points): 16 s on 16 vCPUs (AMD EPYC).", "r²SCAN single point with band energies (20 atoms, 18 k-points, bands at 46 k-points): 18 s on 16 vCPUs (AMD EPYC).", "r²SCAN single point with band energies (20 atoms, 18 k-points, bands at 5 k-points): 23 s on 4 vCPUs (AMD EPYC).", "r²SCAN+SOC single point with band energies (20 atoms, 18 k-points, with a search for the band edges over many further k-points): 35 s on 16 vCPUs (AMD EPYC).", "Together these used 21 vCPU-minutes."]}}